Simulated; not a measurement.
{"formula": "U2Fe3Si5", "space_group": "Ibam", "property": "electric field gradients and quadrupole couplings", "method": {"name": "r²SCAN", "program": "dft", "known_error": "In our tests on 74 crystals, none a known magnet or with a U, 83 quadrupole couplings lay typically 10% from the measured ones, but small ones can be far off, and in four salts with nearly degenerate d orbitals Fe's Mössbauer splittings were mostly 1.6 to 3 times too large."}, "notes": ["The gradients are for atoms at rest. Vzz is the tensor's principal value of largest size. A site's number counts its element's sites in the structure's order.", "Spin–orbit coupling is left out, which can move the gradients at and beside U. In our tests it moved some heavy elements' by next to nothing, and Bi's in Bi₂Se₃ by over half.", "The remaining notes are on the crystal's structure and ground state.", "r²SCAN puts the magnetic metals Cr, Fe and Co too low in energy beside many of their compounds, so one that has been made can seem unstable, most of all where that element is among its competing phases.", "A partly filled 5f shell has several states in r²SCAN, and a calculation can end in one that is up to 0.1 eV per atom above the lowest, with another gap and another ranking of the magnetic orders. In our tests, r²SCAN's volumes for metals with moments on uranium ran from 4% too small to 7% too large. An order of the 5f electrons can distort a crystal far more here than it really does: in our tests it strained a cubic one by 3.5%.", "DFT can miss strong correlation in the 5f bands of uranium, so the real states at the Fermi level may be quite different.", "r²SCAN can give a metal moments that are too large, or that the real one lacks, and can choose the wrong order."], "caution": "Some of these results are doubtful; see the notes after them.", "values": {"sites": {"U": {"Vzz_1e21_V_per_m2": null}, "Fe1": {"Vzz_1e21_V_per_m2": 1.75, "asymmetry": 0.41}, "Fe2": {"Vzz_1e21_V_per_m2": 2.96, "asymmetry": 0.47, "Vzz_axis": "along c"}, "Si1": {"Vzz_1e21_V_per_m2": 3.55, "asymmetry": 0.91}, "Si2": {"Vzz_1e21_V_per_m2": 3.68, "asymmetry": 0.03}, "Si3": {"Vzz_1e21_V_per_m2": -3.68, "asymmetry": 0.52}}}, "structure": {"cell": {"a": 9.437, "b": 11.712, "c": 5.435}, "sites": [["U", "8j", 0.2274, 0.3639, 0], ["Fe", "4a", 0, 0, 0.25], ["Fe", "8j", 0.0964, 0.6455, 0], ["Si", "4b", 0.5, 0, 0.25], ["Si", "8g", 0, 0.21, 0.25], ["Si", "8j", 0.163, 0.0941, 0]], "relaxed_in": "r²SCAN", "starting_structure": "a calculated one from the Materials Project"}, "ground_state": {"method": "r²SCAN", "program": "dft", "energy_above_hull_meV_per_atom": 8, "magnetic_order": "antiferromagnetic"}, "notes_on_the_results": {"notes": ["In 10²¹ V/m², Vzz comes out as +8.71 (asymmetry 0.48) at U. That isn't given as a value, since the f shell may be partly filled, and this calculation can't be relied on for which of its orbitals are filled.", "By Löwdin's projections, Fe1's d orbitals hold 7.05 electrons, and dxy + dx²−y² − (dxz + dyz)/2 − dz² is +0.01, with z along the axis of Vzz; Fe2's d orbitals hold 6.92 electrons, and dxy + dx²−y² − (dxz + dyz)/2 − dz² is +0.06, with z along the axis of Vzz. These counts move charge from anions to cations, so they compare only between sites with like neighbours, and to about 0.03 electron. A positive imbalance makes Vzz more positive, but uneven p orbitals, which aren't counted, often outweigh it.", "At Si1, Si2 and Si3, a coarser mesh of k-points may change the gradient by up to a quarter, or by 0.04 × 10²¹ V/m² where it is small.", "The gradients are those of the magnetic state, whose order, uneven filling of the orbitals or slight distortion can give a site a gradient or an asymmetry that the structure's symmetry forbids. Where it makes a site's atoms differ, the largest is given. Vzz runs from −1.52 to +1.75 at Fe1, from +5.66 to +8.71 at U and from +3.56 to +3.68 at Si2.", "Where the asymmetry is near 1, Vzz's sign and axis say little.", "The remaining notes are on the crystal's structure and ground state.", "The crystal's relaxation began in space group C2/c with 20 atoms in the primitive cell, and ended within 0.03 Å of the higher symmetry of space group Ibam.", "The crystal lies 8 meV per atom above another structure of this formula, one from the Materials Project in space group Ibam too but with its atoms arranged differently.", "The ground state's moments on uranium are the spins alone, without the orbital moments that spin–orbit coupling brings. The real moments on uranium, and their order, may be quite different, and in many such metals they vanish.", "In its magnetic order, a distortion shifts atoms by up to 0.03 Å, which is averaged out in the structure that is given."]}, "run_times": {"this_property": ["r²SCAN single point with electric field gradients, 2 runs (40 atoms, spin-polarised): 9.4 min (100 k-points) and 30 min (192 k-points) on 16 vCPUs (AMD EPYC).", "r²SCAN single point (40 atoms, 180 k-points, spin-polarised): 26 min on 16 vCPUs (AMD EPYC).", "Together these used 18 vCPU-hours."]}}